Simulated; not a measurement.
{"material": "Ag₃Sn with Cu on 4 of 18 Ag sites and In on 2 of 6 Sn sites", "family": "alloyed compounds of solder joints and wire bonds", "design": {"compound": "Ag3Sn", "pad_additive": "Cu", "pad_percent": 20, "solder_additive": "In", "solder_percent": 30}, "formula": "Ag7Cu2Sn2In", "started_from": "a measured structure of the plain compound (Fairhurst and Cohen, Acta Crystallographica B, 1972; Crystallography Open Database 9011118)", "space_group_of_that_start": "Pmmn", "method": "r²SCAN, at 0 K, with the cell and atoms relaxed and without spin–orbit coupling", "check_against_measurements": {"summary": "For plain compounds the change of volume passed its check against diffraction, where differences between two missed by 1.6 percentage points (root mean square, 106 crystals), or 2.1 for those of Fe and Co (19). So did an additive's effect on it in alloys without Fe or Co, missing by 0.8 in 10 series. The heat was compared with calorimetry on 52 crystals, and on 11 additions, whose effects it missed by 3.7 kJ for each mole of atoms, against a bar of 2.5, and the energy above rivals is unchecked.", "properties": {"change of volume": {"bar": "missed, with an error in an additive's effect of 1.01 percentage points in alloys with Fe or Co, the only ones that missed, against a bar of 1 and 1.7 for predicting no change", "least_change_taken_as_resolved": "2.2 percentage points"}, "heat of reaction": {"bar": "missed, with an error in a change of 11 kJ for each mole of atoms, against a bar of 8 and 27 for predicting no change", "least_change_taken_as_resolved": "11.1 kJ/mol of atoms"}}}, "warnings": "The compound is in the lowest of the ordered structures that were tried, which isn't always the one that is known, and it may form only when hot or under pressure. Most measured compounds of Cu, Ni, Fe and Co give out more heat than is calculated, so a positive heat needn't mean that one doesn't form. The rivals are the elements and a list of binary compounds, calculated in the same way, with no solid solutions or ternary compounds. Phonons aren't tested.", "volume_change_on_forming_from_the_solid_elements_percent": -6.01, "heat_of_formation_kJ_per_mole_of_atoms": 1.13, "energy_above_its_rivals_kJ_per_mole_of_atoms": 4.26, "rivals_lowest_mixture_by_shares_of_the_atoms": {"Ag": 0.396, "Ag9In4": 0.271, "CuSn": 0.333}, "largest_move_of_an_atom_on_relaxing_angstrom": 0.22, "largest_strain_of_the_cells_shape_percent": 1.6, "passes_the_test_of_stability": true, "test_of_stability": "On relaxing, no atom moves by over 0.6 Å and the cell's shape strains by at most 12%. The crystal also lies at most 5 kJ for each mole of atoms above its rivals, or, if the compound without additives already lies above its own rivals, at most 5 kJ more than that.", "volume_cubic_angstrom_per_atom": 17.646, "density_g_per_cm3": 9.68, "structure_before_relaxing": {"cell_angstrom": [[6.9421, 0.0, 0.0], [3.19, 6.8184, 0.0], [0.562, 1.5521, 8.9436]], "symbols": ["Ag", "Ag", "Ag", "Ag", "Ag", "Ag", "In", "Sn", "Ag", "Ag", "Ag", "Cu", "Ag", "Ag", "Sn", "In", "Ag", "Ag", "Cu", "Ag", "Cu", "Cu", "Sn", "Sn"], "fractional_positions": [[0.5518, 0.9741, 0.7759], [0.78153, 0.35923, 0.89077], [0.9746, 0.6377, 0.8623], [0.0254, 0.3623, 0.1377], [0.14127, 0.30437, 0.69563], [0.19207, 0.02897, 0.97103], [0.38753, 0.30623, 0.94377], [0.9458, 0.0271, 0.7229], [0.21847, 0.64077, 0.10923], [0.4482, 0.0259, 0.2241], [0.64127, 0.30437, 0.19563], [0.69207, 0.02897, 0.47103], [0.80793, 0.97103, 0.02897], [0.85873, 0.69563, 0.30437], [0.0542, 0.9729, 0.2771], [0.61247, 0.69377, 0.05623], [0.88513, 0.30743, 0.44257], [0.11487, 0.69257, 0.55743], [0.30793, 0.97103, 0.52897], [0.35873, 0.69563, 0.80437], [0.4746, 0.6377, 0.3623], [0.5254, 0.3623, 0.6377], [0.72087, 0.63957, 0.61043], [0.27913, 0.36043, 0.38957]]}, "structure_after_relaxing": {"cell_angstrom": [[6.8808, 0.0119, -0.0488], [3.173, 6.8785, 0.0497], [0.4962, 1.6598, 8.9689]], "symbols": ["Ag", "Ag", "Ag", "Ag", "Ag", "Ag", "In", "Sn", "Ag", "Ag", "Ag", "Cu", "Ag", "Ag", "Sn", "In", "Ag", "Ag", "Cu", "Ag", "Cu", "Cu", "Sn", "Sn"], "fractional_positions": [[0.54587, 0.98838, 0.76238], [0.77407, 0.36457, 0.88369], [0.96688, 0.64175, 0.861], [0.03312, 0.35825, 0.139], [0.13437, 0.31166, 0.69065], [0.19448, 0.03118, 0.97355], [0.38796, 0.30896, 0.9355], [0.94061, 0.03233, 0.71207], [0.22593, 0.63543, 0.11631], [0.45413, 0.01162, 0.23762], [0.64301, 0.29572, 0.19348], [0.69353, 0.01933, 0.47292], [0.80552, 0.96882, 0.02645], [0.86563, 0.68834, 0.30935], [0.05939, 0.96767, 0.28793], [0.61204, 0.69104, 0.0645], [0.86848, 0.30952, 0.44112], [0.13152, 0.69048, 0.55888], [0.30647, 0.98067, 0.52708], [0.35699, 0.70428, 0.80652], [0.47348, 0.63081, 0.36538], [0.52652, 0.36919, 0.63462], [0.69094, 0.65531, 0.59752], [0.30906, 0.34469, 0.40248]]}, "additives_sites": "One ordered arrangement, the lowest that the learned potential PET-MAD found on relaxing candidates. It also gave the starting volume.", "run_times": ["search of arrangements with the learned potential PET-MAD (24 atoms): 47 s on 16 vCPUs (AMD EPYC).", "r²SCAN relaxation of the cell (24 atoms): 371 s on 16 vCPUs (AMD EPYC).", "r²SCAN relaxation of the cell (24 atoms): 354 s on 60 vCPUs (AMD EPYC).", "r²SCAN bands in the DFT code (24 atoms): 46 s on 60 vCPUs (AMD EPYC)."]}